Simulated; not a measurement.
{"formula": "Sr2P2O7", "space_group": "C2/m", "property": "band gap", "method": {"name": "HSE06, without phonons or spin–orbit coupling, but for the values that name the coupling", "program": "dft"}, "notes": ["Coordinates of k are in the reciprocal axes of the conventional cell."], "structure": {"cell": {"a": 7.167, "b": 9.622, "c": 4.771, "beta": 99.68}, "sites": [["Sr", "4g", 0, 0.3064, 0], ["P", "4i", 0.2087, 0, 0.4189], ["O", "2c", 0, 0, 0.5], ["O", "4i", 0.3453, 0, 0.6988], ["O", "8j", 0.2237, 0.132, 0.2476]], "relaxed_in": "r²SCAN", "starting_structure": "a calculated one from the Alexandria database"}, "values": {"band_gap_eV": 6.73, "gap_type": "indirect", "valence_top_at": "zone-boundary point k = (0, 0, 0.5)", "conduction_bottom_at": "Γ", "least_direct_gap_eV": 7.0, "least_direct_gap_at": "Γ", "band_gap_with_spin_orbit_eV": 6.73}, "ground_state": {"method": "r²SCAN", "program": "dft", "energy_above_hull_meV_per_atom": 70, "band_gap_eV": 5.57, "magnetic_order": "none"}, "notes_on_the_results": {"notes": ["Spin–orbit coupling doesn't change the gap in r²SCAN on this structure, and so is taken not to change HSE06's.", "The remaining notes are on the crystal's structure and ground state.", "The crystal lies 70 meV per atom above another structure of this formula, a measured one (COD 1542122) in space group Pnma."], "on_the_method": {"known_error": "In our tests on 19 crystals other than halides to which it gave over 6 eV, HSE06 missed the measured gap, mostly an edge of absorption, by 0.65 eV on average, and was usually too narrow."}}, "run_times": {"this_property": ["HSE06 single point with band energies (11 atoms, 36 k-points, bands at 4 k-points): 12 s on 16 vCPUs (AMD EPYC).", "r²SCAN+SOC single point with band energies (11 atoms, 75 k-points, with a search for the band edges over many further k-points): 8 s on 16 vCPUs (AMD EPYC).", "Together these used 5.3 vCPU-minutes.", "Of these, the runs added for a study of the band edges with spin–orbit coupling (methods run: r²SCAN+SOC) used 2.1 vCPU-minutes.", "A calculation may also rest on runs that weren't added for it."]}}